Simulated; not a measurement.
{"formula": "Co8Cu", "space_group": "I4/mmm", "property": "magnetic moments under pressure", "method": {"name": "r²SCAN, from cells of slightly less and more volume with the shape and atoms relaxed, at 0 K", "program": "dft", "known_error": "In our tests of r²SCAN on three strongly magnetic metals, the net moment's fall with pressure was within 12% of the measured one in two of them, but three times too small in YFe₂, and in 29 crystals whose d ln m/d ln V was 1 or more, another meta-GGA found no magnetic order in half, and typically differed by a factor of two in the rest."}, "notes": ["The remaining notes are on the crystal's structure and ground state.", "r²SCAN puts the magnetic metals Cr, Fe and Co too low in energy beside many of their compounds, so one that has been made can seem unstable, most of all where that element is among its competing phases.", "r²SCAN can give a metal moments that are too large, or that the real one lacks, and can choose the wrong order."], "structure": {"cell": {"a": 7.435, "c": 3.549}, "sites": [["Co", "8h", 0.3314, 0.3314, 0], ["Co", "8i", 0.3354, 0, 0], ["Cu", "2a", 0, 0, 0]], "relaxed_in": "r²SCAN", "starting_structure": "a calculated one from the Alexandria database"}, "values": {"log_moment_slope_with_log_volume": 0.44, "hydrostatic_bulk_modulus_GPa": 203}, "ground_state": {"method": "r²SCAN", "program": "dft", "energy_above_hull_meV_per_atom": 53, "magnetic_order": "ferromagnetic"}, "notes_on_the_results": {"notes": ["With 2% less and more volume (steps of 0.02 in ln V), and the shape and atoms relaxed, in the same magnetic order, the pressure changes by +4.24 and −3.89 GPa, which is a bulk modulus of 203 GPa. Each 1% of volume changes a by 0.35% and c by 0.30%.", "The integral of the spin density's size, which is 1.87 μB per atom, changes by −0.94% when squeezed and by +0.83% when stretched, so d ln m/d ln V is 0.44. The net moment changes by −0.122 and +0.101 μB per formula unit."]}, "run_times": {"this_property": ["r²SCAN relaxation in a fixed cell, 5 runs (9 atoms, 1,029 k-points, spin-polarised): from 9 s (1 step) to 13 s (3 steps) on 16 vCPUs (AMD EPYC), summing to 57 s."]}}